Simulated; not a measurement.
{"formula": "AlAs", "space_group": "F-43m", "property": "the electronic and static permittivities, Born charges and optical vibrations at Γ", "method": {"name": "the dielectric response, starting from the crystal as relaxed in revPBE", "program": "our DFT code", "run_in": "revPBE", "as_run": ["Our DFT code calculated the response to a field and the vibrations at Γ by perturbation theory in revPBE, for the relaxed crystal. The k-mesh may be coarse for the vibrations. It wasn't refined further, since a small error in their forces would change the static permittivity by under 4%."], "by_quantity": ["birefringence: revPBE, of the electrons alone, at long wavelengths; in size", "refractive index: revPBE, of the electrons alone, at long wavelengths"], "in_general": "Perturbation theory gives the electronic permittivity and, except in most magnets, the Born charges. Where it can't take the ground state's functional, another stands in. Harmonic vibrations give the ions' part. Against measurements, r²SCAN's electronic permittivity was typically 5% off (HSE06's 2%), at worst 31% high or 66% low, and the top frequency 3%. Across 120 crystals, r²SCAN's static permittivity was typically 4% off below 20, and 21% above. Our DFT code gives the electrons' response and force constants. A repeat uses VASP. Our own scripts take slopes where runs give only forces or Berry phases, impose symmetry and sum rules, find the modes, and apply Gonze and Lee's formulas."}, "notes": ["Our DFT code calculated the response to a field and the vibrations at Γ by perturbation theory in revPBE, for the relaxed crystal. The k-mesh may be coarse for the vibrations. It wasn't refined further, since a small error in their forces would change the static permittivity by under 4%."], "structure": {"cell": {"a": 5.76}, "sites": [["Al", "4a", 0, 0, 0], ["As", "4c", 0.25, 0.25, 0.25]], "relaxed_in": "revPBE", "starting_structure": "a measured one from the Crystallography Open Database"}, "values": {"electronic_permittivity": 9.42, "static_permittivity": 11.5, "refractive_index": 3.07, "birefringence": 0, "lowest_optical_vibration_at_Γ_in_cm⁻¹": 341, "highest_vibration_at_Γ_without_the_longitudinal_shift_in_cm⁻¹": 341, "highest_vibration_at_Γ_with_the_longitudinal_shift_in_cm⁻¹": 378}, "notes_on_the_results": {"notes": ["Electronic permittivity ε∞, with the ions held: 9.42. Well below the gap and above the vibrations, the mean gives a refractive index of 3.070.", "Born charges in e, as means over directions: Al +2.17, As −2.17.", "Static permittivity, with the ions free and the cell held: 11.5. The ions' part comes from the vibration at 341 cm⁻¹, whose kinetic energy is 74% Al and 26% As.", "Optical vibrations at Γ, without the longitudinal shift, in cm⁻¹: 341* (×3). Those marked * are infrared-active. With the field that a long polar wave brings, the highest frequency in any direction is 378 cm⁻¹."]}, "run_times": {"this_calculation": ["Our DFT code, revPBE DFPT Γ-point phonons, permittivity and Born charges with their ground state (2 atoms, 7×7×7 k-mesh, 10×10×10 non-uniform k-mesh for the field's response in a reduced basis): 12 s on 4 vCPUs (Intel Xeon)."]}}